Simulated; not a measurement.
{"material": "amorphous LaAlO₃", "defect": "Co in place of Al", "method": "These results are calculated by density functional theory, in the hybrid HSE06 unless a key names another functional. The film is modelled by 6 periodic cells, with no surface, which were chosen from 8 for a low energy and a wide gap. First the learned potential PET-MAD-S 1.6 quenched them from the melt at about 60 K/ps, with springs to keep hot anions from pairing. r²SCAN then aged each by keeping whichever of over 100 local disturbances lowered it, and r²SCAN+rVV10 relaxed it to zero stress. Plain r²SCAN then relaxed its atoms once more. Each site is a random Al atom of a cell. The film only relaxes about the defect, and isn't melted or annealed with it, so an impurity that was there during growth may be bonded otherwise. Our plane-wave PAW DFT code relaxed each charge at fixed volume and spin, first in r²SCAN (500 eV) from distorted starts and from the neighbouring charges' structures, and then in HSE06 (450 eV) from the best of those, at the k-point (¼, ¼, ¼), with Γ too for the band edges. Spin–orbit coupling and zero-point motion are left out. Charged cells have Kumagai and Oba's correction, and vertical levels that of Gake et al., both in our own code, with the film's dielectric constants from perturbation theory in r²SCAN, at Γ in one to three of its cells.", "known_error": "In our tests, mostly on vacancies, H and main-group guests in oxides and nitrides, a site's thermodynamic level in HSE06 moved by 0.05 eV in VASP at the same structures (root mean square), by 0.2 in a cell four times as large, and by 0.2 with 60% more starts, which moved a mean of six sites by 0.1. Most hardly moved, and a few by 1 eV or more. Those starts moved HSE06's vertical levels by 0.4 eV, and formation energies in both HSE06 and r²SCAN by 0.2, apart from two sites in Si₃N₄. Where we compared them, HSE06's gaps of such cells lay from about 1.5 eV under measured ones (SiO₂ and AlN) to about 1 over (Nb₂O₅), so whether a level near an edge is in a real film's gap isn't settled.", "check_against_measurements": "In HSE06, eleven vertical levels in amorphous oxides were 0.9 eV from measured absorption, photoemission and detrapping energies (root mean square), which misses our bar of 0.6, though an absorption also has the attraction that these leave out. The error in a change was 1.2 eV, against 2.1 for predicting none. HSE06's thermodynamic levels in two silicate glasses failed against redox potentials in melts: under 80% of pairs were in order, and changes were worse than predicting none. A melt compensates each charge and these cells don't, and the errors follow the defect's charge, by about 1 eV for each unit.", "definitions": "A level is the Fermi level at which two relaxed charges are equal in energy, whatever barrier lies between them. A vertical level keeps the atoms of its first charge, and has no attraction between electron and hole. Each method's edges are its own highest filled and lowest empty levels of the same cell with nothing added. They can be tail states, and they and the film's own traps can lie on the miscoordinated atoms that a fast quench leaves. U is the level at which a charge gains an electron less that at which it loses one. It is given only at sites where every carrier is on or beside the defect, and the spin on the Co changes in both steps with no bond between anions made or broken, so its mean needn't be the difference of the mean levels. A carrier counts as spread if under about half of it lies in a sphere of 15 atoms' volume. So small a cell can't hold a shallow, hydrogen-like state. A state with no unpaired electron is spin-restricted. Each method has its own state of each charge, which is the lowest that it found, except that one with a spread carrier has to be 0.7 eV lower to count, and one with a carrier trapped elsewhere 0.5 eV. Charges that weren't tried can be lower, as the film itself can trap further carriers. A bond is any contact within 0.45 Å of the covalent radii's sum that no third atom bridges at over 80°. Formation energies have the Fermi level at the method's own valence edge, and exchange atoms with fcc Co and fcc Al. They leave out what the glass itself gained, where undoing the defect shows a gain. If the Co held all the change, its formal valence would be the charge plus 3. An atom's spin or share is that in its Voronoi cell.", "charges_tried": ["+1", "0", "−1", "−2"], "site": "4 of 6", "place_angstrom": [6.92, 3.77, 2.6], "bonds_of_the_Al_that_was_there_in_r2scan": "O at 1.79, O at 1.81, O at 1.84, O at 1.90, O at 1.98 Å", "the_host_cells_atoms_by_number_of_bonds_in_r2scan": {"Al": {"4": 18, "5": 3}, "La": {"5": 1, "6": 6, "7": 10, "8": 4}, "O": {"3": 24, "4": 37, "5": 2}}, "structure_before_relaxing_made_from_the_r2scan_host": {"lattice_angstrom": [[11.902, 0.351, 0.035], [0.346, 11.219, -0.423], [0.026, -0.409, 11.36]], "positions_angstrom": {"Al1": [9.3, 8.89, 8.03], "Al2": [11.75, 7.16, 7.25], "Al3": [11.86, 4.49, 6.2], "Al4": [4.35, 1.67, 6.8], "Al5": [8.43, 8.56, 0.82], "Al6": [2.98, 4.96, 9.39], "Al7": [7.0, 9.37, 9.69], "Al8": [3.85, 4.18, 2.3], "Al9": [6.9, 2.57, 5.66], "Al10": [3.5, 7.81, 3.26], "Al11": [11.81, 8.93, 9.89], "Al12": [4.44, 10.61, 8.64], "Al13": [4.52, 2.49, 10.44], "Al14": [7.47, 3.2, 0.11], "Al15": [9.24, 3.97, 4.76], "Al16": [11.14, 1.96, 3.05], "Al17": [2.06, 10.48, 10.51], "Al18": [3.44, 1.39, 0.8], "Al19": [4.9, 1.44, 3.65], "Al20": [9.99, 2.93, 9.36], "La21": [5.13, 9.78, 1.43], "La22": [1.77, 1.89, 4.65], "La23": [2.36, 7.33, 0.39], "La24": [8.06, 5.72, 7.54], "La25": [3.8, 4.68, 5.91], "La26": [9.76, 8.42, 4.97], "La27": [6.03, 10.13, 5.41], "La28": [9.62, 0.05, 11.1], "La29": [11.67, 9.86, 2.2], "La30": [1.97, 9.15, 6.77], "La31": [8.18, 0.57, 3.15], "La32": [9.5, 5.98, 2.02], "La33": [11.05, 5.88, 10.09], "La34": [6.25, 5.96, 11.46], "La35": [5.01, 7.25, 8.21], "La36": [10.38, 0.74, 6.16], "La37": [7.34, 1.38, 8.5], "La38": [1.22, 1.65, 8.37], "La39": [0.93, 6.02, 3.69], "La40": [6.2, 6.78, 4.0], "La41": [1.05, 3.59, 0.58], "O42": [6.67, 6.02, 9.24], "O43": [5.27, 9.36, 9.53], "O44": [6.36, 11.12, 3.05], "O45": [8.87, 2.27, 10.58], "O46": [7.46, 8.31, 5.11], "O47": [4.96, 0.54, 7.99], "O48": [7.23, 2.28, 1.58], "O49": [0.37, 2.91, 2.79], "O50": [3.19, 5.73, 7.82], "O51": [6.2, 2.88, 10.28], "O52": [7.64, 4.69, 0.99], "O53": [12.26, 10.57, 10.26], "O54": [4.11, 6.01, 10.33], "O55": [9.74, 10.0, 6.77], "O56": [2.66, 10.66, 8.82], "O57": [8.08, 4.72, 3.63], "O58": [3.86, 3.14, 0.79], "O59": [9.28, 10.05, 1.13], "O60": [11.23, 5.34, 0.81], "O61": [9.39, 4.5, 8.97], "O62": [1.52, 5.15, 10.35], "O63": [2.8, 2.41, 6.84], "O64": [12.05, 8.43, -0.02], "O65": [2.43, 5.17, 1.93], "O66": [9.97, 7.36, 7.38], "O67": [11.64, 3.03, 9.91], "O68": [3.3, 3.22, 9.47], "O69": [9.7, 1.56, 8.29], "O70": [3.51, 6.43, 4.32], "O71": [8.2, 3.64, 6.13], "O72": [6.38, 2.58, 3.97], "O73": [10.9, 7.7, 3.02], "O74": [7.8, 10.93, 9.62], "O75": [3.91, 0.74, 2.31], "O76": [11.94, 5.48, 7.62], "O77": [9.17, 7.18, 0.04], "O78": [2.93, 9.75, 0.13], "O79": [1.45, 4.36, 5.23], "O80": [5.48, 4.82, 2.44], "O81": [4.25, 0.88, 5.23], "O82": [11.83, 2.78, 6.47], "O83": [4.68, 8.94, 3.89], "O84": [0.63, 7.84, 8.44], "O85": [10.08, 10.42, 3.91], "O86": [5.85, 6.05, 6.28], "O87": [10.1, 9.11, 9.56], "O88": [4.31, 0.71, 10.6], "O89": [1.86, 8.15, 2.77], "O90": [4.45, 7.54, 1.73], "O91": [7.6, 8.51, 8.27], "O92": [3.75, 3.02, 3.64], "O93": [6.97, 8.97, -0.08], "O94": [0.71, -0.14, 6.87], "O95": [4.27, 9.36, 7.08], "O96": [5.56, 2.94, 6.74], "O97": [7.63, 7.64, 2.16], "O98": [1.78, 1.26, 0.33], "O99": [10.35, 1.06, 1.81], "O100": [12.06, 0.73, 3.94], "O101": [12.3, 7.82, 5.73], "O102": [7.41, 0.93, 6.06], "O103": [10.54, 5.09, 5.1], "O104": [9.74, 2.4, 4.11], "Co105": [6.92, 3.77, 2.6]}}, "gap_in_hse06_ev": 5.37, "gap_in_r2scan_ev": 4.31, "levels": [{"charges": "+1/0", "above_valence_edge_in_hse06_ev": 0.45, "below_conduction_edge_in_hse06_ev": 4.93, "above_valence_edge_in_r2scan_ev": 0.35}, {"charges": "0/−1", "above_valence_edge_in_hse06_ev": 1.93, "below_conduction_edge_in_hse06_ev": 3.45, "above_valence_edge_in_r2scan_ev": 1.44}, {"charges": "−1/−2", "above_valence_edge_in_hse06_ev": 4.32, "below_conduction_edge_in_hse06_ev": 1.05, "above_valence_edge_in_r2scan_ev": 3.25}], "vertical_levels": [{"from_charge": "+1", "to_charge": "0", "above_valence_edge_in_hse06_ev": 1.78, "below_conduction_edge_in_hse06_ev": 3.59}, {"from_charge": "0", "to_charge": "−1", "above_valence_edge_in_hse06_ev": 3.29, "below_conduction_edge_in_hse06_ev": 2.08}, {"from_charge": "−1", "to_charge": "0", "above_valence_edge_in_hse06_ev": 0.52, "below_conduction_edge_in_hse06_ev": 4.86}, {"from_charge": "−1", "to_charge": "−2", "above_valence_edge_in_hse06_ev": 5.85, "below_conduction_edge_in_hse06_ev": -0.47, "notes_on_hse06": ["Here it lies within the conduction band."]}, {"from_charge": "−2", "to_charge": "−1", "above_valence_edge_in_hse06_ev": 3.03, "below_conduction_edge_in_hse06_ev": 2.35}], "u_by_charge_in_hse06_ev": {"0": 1.48, "−1": 2.39}, "states_in_hse06": [{"charge": "+1", "unpaired_electrons": 3, "carriers": "on or beside the defect", "lowest_of_the_charges_tried_at_fermi_levels": "below 0.45 eV", "formation_energy_in_r2scan_ev": 5.15, "correction_included_in_hse06_ev": 0.18, "bonds_of_the_added_Co": "O at 1.81, O at 1.82, O at 1.85, O at 1.86, O at 1.90 Å", "atoms_with_most_spin": [{"atom": "Co105", "spin": 2.42}, {"atom": "O80", "spin": 0.34, "from_the_added_atom_angstrom": 1.8, "bonds": "Al at 1.79, Co at 1.81, La at 2.67, La at 2.88 Å"}, {"atom": "O57", "spin": 0.12, "from_the_added_atom_angstrom": 1.9, "bonds": "Al at 1.81, Co at 1.90, La at 2.47, La at 2.79 Å"}, {"atom": "O48", "spin": 0.11, "from_the_added_atom_angstrom": 1.8, "bonds": "Al at 1.77, Co at 1.82, La at 2.65 Å"}], "other_minima": [{"uncorrected_energy_over_this_in_hse06_ev": 0.27, "unpaired_electrons": 1}, {"uncorrected_energy_over_this_in_hse06_ev": 0.29, "unpaired_electrons": 5}], "unpaired_electrons_tried_in_either_method": [1, 3, 5], "starts": {"HSE06": 3, "r²SCAN": 17}, "largest_force_ev_per_angstrom": 0.011}, {"charge": "0", "unpaired_electrons": 4, "carriers": "on or beside the defect", "lowest_of_the_charges_tried_at_fermi_levels": "above 0.45 eV and below 1.93 eV", "formation_energy_in_r2scan_ev": 5.5, "bonds_of_the_added_Co": "O at 1.84, O at 1.88, O at 1.95, O at 1.99, O at 2.07 Å", "atoms_with_most_spin": [{"atom": "Co105", "spin": 3.15}, {"atom": "O80", "spin": 0.23, "from_the_added_atom_angstrom": 1.8, "bonds": "Al at 1.77, Co at 1.84, La at 2.61, La at 2.86 Å"}, {"atom": "O48", "spin": 0.23, "from_the_added_atom_angstrom": 1.9, "bonds": "Al at 1.77, Co at 1.88, La at 2.53 Å"}, {"atom": "O57", "spin": 0.13, "from_the_added_atom_angstrom": 2.0, "bonds": "Al at 1.79, Co at 1.95, La at 2.46, La at 2.73 Å"}], "other_minima": [{"uncorrected_energy_over_this_in_hse06_ev": 0.09, "unpaired_electrons": 4}, {"uncorrected_energy_over_this_in_hse06_ev": 0.2, "unpaired_electrons": 2}], "unpaired_electrons_tried_in_either_method": [0, 2, 4], "starts": {"HSE06": 4, "r²SCAN": 14}, "largest_force_ev_per_angstrom": 0.04}, {"charge": "−1", "unpaired_electrons": 3, "carriers": "on or beside the defect", "lowest_of_the_charges_tried_at_fermi_levels": "above 1.93 eV and below 4.32 eV", "formation_energy_in_r2scan_ev": 6.94, "correction_included_in_hse06_ev": 0.03, "bonds_of_the_added_Co": "O at 1.98, O at 2.04, O at 2.06, O at 2.09, O at 2.15 Å", "atoms_with_most_spin": [{"atom": "Co105", "spin": 2.71}], "unpaired_electrons_tried_in_either_method": [1, 3], "starts": {"HSE06": 2, "r²SCAN": 13}, "largest_force_ev_per_angstrom": 0.03, "relaxed_positions_of_atoms_that_moved_over_0.15_angstrom": {"Al10": [3.31, 8.02, 3.51], "Al14": [7.57, 3.05, 0.08], "La21": [5.09, 9.9, 1.06], "La26": [9.53, 8.44, 4.96], "La27": [5.72, 10.11, 5.4], "La28": [9.58, -0.05, 11.22], "La30": [2.12, 9.15, 6.6], "La34": [6.42, 5.83, 11.42], "La37": [7.43, 1.25, 8.44], "La40": [6.18, 6.65, 3.9], "O42": [6.71, 5.87, 9.2], "O43": [5.32, 9.41, 9.71], "O44": [6.2, 11.01, 3.0], "O45": [8.96, 2.14, 10.5], "O46": [7.23, 8.45, 4.87], "O48": [7.42, 1.97, 1.44], "O51": [6.28, 2.74, 10.28], "O52": [7.81, 4.59, 0.84], "O54": [4.19, 6.05, 10.46], "O57": [8.08, 4.9, 3.75], "O69": [9.73, 1.66, 8.15], "O72": [6.38, 2.4, 3.98], "O73": [10.76, 7.67, 3.09], "O80": [5.44, 5.0, 2.21], "O83": [3.62, 9.27, 4.66], "O89": [1.71, 8.07, 2.75], "O90": [4.48, 8.01, 2.16], "O95": [4.37, 9.32, 7.31], "O97": [7.65, 7.45, 2.09], "O99": [10.39, 0.9, 1.9]}}, {"charge": "−2", "unpaired_electrons": 2, "carriers": "on or beside the defect", "lowest_of_the_charges_tried_at_fermi_levels": "above 4.32 eV", "formation_energy_in_r2scan_ev": 10.19, "correction_included_in_hse06_ev": 0.25, "bonds_of_the_added_Co": "O at 1.98, O at 2.07, O at 2.13, O at 2.13 Å", "atoms_with_most_spin": [{"atom": "Co105", "spin": 1.97}], "other_minima": [{"uncorrected_energy_over_this_in_hse06_ev": 0.23, "unpaired_electrons": 2}], "unpaired_electrons_tried_in_either_method": [0, 2, 4], "starts": {"HSE06": 3, "r²SCAN": 16}, "largest_force_ev_per_angstrom": 0.024, "relaxed_positions_of_atoms_that_moved_over_0.15_angstrom": {"Al5": [8.46, 8.41, 0.78], "Al6": [3.11, 5.0, 9.49], "Al10": [3.27, 8.09, 3.53], "Al14": [7.57, 2.9, 0.22], "La21": [5.13, 9.92, 1.04], "La26": [9.51, 8.42, 4.93], "La27": [5.71, 10.13, 5.38], "La28": [9.49, -0.05, 11.23], "La30": [2.11, 9.15, 6.63], "La32": [9.47, 5.82, 2.02], "La34": [6.48, 5.67, 11.38], "La40": [6.17, 6.67, 3.84], "O42": [6.69, 5.8, 9.14], "O43": [5.34, 9.44, 9.68], "O44": [6.19, 11.02, 3.0], "O46": [7.21, 8.51, 4.82], "O48": [7.56, 1.44, 1.15], "O51": [6.27, 2.8, 10.43], "O52": [7.81, 4.41, 1.03], "O54": [4.21, 6.07, 10.46], "O57": [8.19, 5.19, 3.98], "O59": [9.31, 9.86, 1.2], "O68": [3.45, 3.27, 9.48], "O69": [9.72, 1.67, 8.15], "O72": [6.42, 2.39, 3.93], "O73": [10.75, 7.63, 3.09], "O74": [7.9, 10.8, 9.37], "O77": [9.19, 7.03, -0.01], "O80": [5.3, 5.19, 2.07], "O83": [3.54, 9.34, 4.69], "O89": [1.68, 8.09, 2.75], "O90": [4.45, 8.12, 2.2], "O91": [7.6, 8.35, 8.25], "O93": [7.07, 8.9, -0.17], "O95": [4.38, 9.33, 7.3], "O97": [7.61, 7.42, 2.01], "O99": [10.43, 0.87, 1.9], "O100": [12.01, 0.79, 4.1], "O102": [7.28, 0.87, 6.1], "O104": [9.66, 2.48, 4.01], "Co105": [6.8, 4.01, 2.86]}}]}